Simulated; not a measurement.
{"formula": "LuGaO3", "space_group": "Pnma", "property": "lattice thermal conductivity", "of": {"temperature_K": 600}, "method": {"name": "the phonons' Boltzmann equation with three-phonon, four-phonon and isotope scattering, and wave-like tunnelling between branches, on forces from r²SCAN", "program": "The DFT code, phono3py 4.13 and FourPhonon 1.3, with our own scripts for the force constants", "known_error": "In our test of r²SCAN near 300 K on 7 crystals with such strongly damped phonons, it was typically a factor of 1.4 from the measured value, and mostly too low."}, "notes": ["The crystal is taken as perfectly ordered, and any mixing of its elements on one kind of site, as in a solid solution, would usually lower the conductivity, and greatly if their masses differ widely.", "The conductivity is a mean over directions, for the perfect lattice as it is at 0 K, whether or not that survives to this temperature.", "The force constants were fitted to the forces in 70 randomly displaced supercells, with Born charges found by perturbation theory with r²SCAN.", "The strongest bonds set the cubic forces' share, which says little of a loosely held atom.", "The carriers' medians are weighted by the heat that each mode carries, and that of the free path needn't be the product of the other two. These medians follow whichever modes still carry the heat, so more scattering can raise them.", "Branches are counted from the lowest at each wavevector.", "The phonons' mesh has 315 wavevectors, and a listed mode's share of the heat is that of all its equivalent wavevectors together. The modes nearest Γ also stand for the longer waves that the mesh misses, so their shares, and those of the lowest frequencies, depend on the mesh.", "Tunnelling between branches is in the conductivity, and is left out of the shares of the heat and of the medians.", "An element's sites are numbered in the order in which the structure lists them.", "Wavevectors q are in the reciprocal axes of the conventional cell.", "The remaining notes are on the crystal's structure and ground state.", "Another structure of this formula, one from the Materials Project in space group P6_3cm, lies 22 meV per atom below the crystal.", "The gap in r²SCAN is typically 20 to 30% too narrow, by our tests."], "caution": "Some of these results are doubtful; see the notes after them.", "values": {"conductivity_W_per_m_K": 3.3, "conductivity_by_axis_W_per_m_K": {"a": 3.2, "b": 3.2, "c": 3.4}, "isotopically_pure_conductivity_W_per_m_K": 3.3, "conductivity_in_100_nm_grains_W_per_m_K": 2.7, "conductivity_by_axis_within_one_100_nm_grain_W_per_m_K": {"a": 2.6, "b": 2.7, "c": 2.7}, "frequency_below_which_heat_is_carried_in_100_nm_grains_cm-1": {"50%": 75, "90%": 372}, "percent_of_heat_by_the_lowest_three_branches_in_100_nm_grains": 57, "lattice_thermal_diffusivity_mm2_per_s": 0.9, "isochoric_heat_capacity_MJ_per_m3_K": 3.63, "heat_carriers": {"median_free_path_nm": 18, "median_speed_km_per_s": 2.8, "median_lifetime_ps": 6.5, "percent_of_heat_capacity_that_carries_half_the_heat": 0.46}, "frequency_below_which_heat_is_carried_cm-1": {"50%": 64, "90%": 284}, "percent_of_heat_by_frequency_cm-1": {"0 to 50": 36, "50 to 100": 35, "100 to 150": 6, "150 to 200": 5, "200 to 250": 6, "250 to 300": 3, "300 to 350": 1, "350 to 400": 2, "400 to 450": 2, "over 450": 5}, "percent_of_heat_by_branch": {"1": 19, "2": 22, "3": 27, "4": 2, "5": 1, "6": 1, "7 to 60": 29}, "modes_that_carry_the_most_heat": [{"branch": 3, "at": "q = (0, 0, 1/9)", "equivalent_wavevectors": 2, "frequency_cm-1": 43, "speed_km_per_s": 5.8, "lifetime_ps": 29, "percent_of_heat": 7.1}, {"branch": 3, "at": "q = (1/7, 0, 0)", "equivalent_wavevectors": 2, "frequency_cm-1": 53, "speed_km_per_s": 5.8, "lifetime_ps": 15, "percent_of_heat": 4.8}, {"branch": 3, "at": "q = (0, 1/5, 1/9)", "equivalent_wavevectors": 4, "frequency_cm-1": 64, "speed_km_per_s": 5.0, "lifetime_ps": 8.8, "percent_of_heat": 3.5}, {"branch": 3, "at": "q = (1/7, 1/5, 0)", "equivalent_wavevectors": 4, "frequency_cm-1": 75, "speed_km_per_s": 5.3, "lifetime_ps": 7.2, "percent_of_heat": 3.3}, {"branch": 1, "at": "q = (1/7, 0, 1/9)", "equivalent_wavevectors": 4, "frequency_cm-1": 36, "speed_km_per_s": 3.0, "lifetime_ps": 23, "percent_of_heat": 3.2}, {"branch": 2, "at": "q = (1/7, 1/5, 1/9)", "equivalent_wavevectors": 8, "frequency_cm-1": 46, "speed_km_per_s": 2.9, "lifetime_ps": 12, "percent_of_heat": 2.8}, {"branch": 3, "at": "q = (0, 1/5, 0)", "equivalent_wavevectors": 2, "frequency_cm-1": 48, "speed_km_per_s": 5.0, "lifetime_ps": 11, "percent_of_heat": 2.6}, {"branch": 3, "at": "q = (1/7, 0, 1/9)", "equivalent_wavevectors": 4, "frequency_cm-1": 66, "speed_km_per_s": 5.4, "lifetime_ps": 5.4, "percent_of_heat": 2.4}], "heat_capacity_weighted_anharmonic_linewidth_percent_of_frequency": 5.3, "cubic_forces_at_classical_thermal_displacements_percent_of_harmonic": 20, "four_phonon_percent_of_heat_carrying_phonons_scattering": 14, "tunnelling_percent_of_conductivity": 22}, "structure": {"cell": {"a": 5.498, "b": 7.494, "c": 5.176}, "sites": [["Lu", "4c", 0.0712, 0.25, 0.4793], ["Ga", "4a", 0, 0, 0], ["O", "4c", 0.4581, 0.25, 0.6173], ["O", "8d", 0.1938, 0.5594, 0.6911]], "relaxed_in": "r²SCAN", "starting_structure": "a calculated one from the Open Quantum Materials Database"}, "ground_state": {"method": "r²SCAN", "program": "dft", "energy_above_hull_meV_per_atom": 35, "magnetic_order": "none"}, "notes_on_the_results": {"notes": ["The conductivity would be 14% higher without four-phonon scattering, and unchanged in the relaxation-time approximation.", "Our own correction for the longest sound waves, which phono3py's mesh samples poorly, gives 14% of the conductivity.", "The grains' walls are taken to scatter every phonon. The conductivity in grains includes 0.73 W/(m K) of tunnelling, which was calculated again with the walls' scattering added to the modes' widths. The values by axis within one grain include tunnelling.", "Tunnelling isn't calculated again for the mean values without four-phonon scattering and with one isotope of each element, but is held at 0.73 W/(m K).", "By the fitted force constants, the lowest optical mode at Γ is 79 cm⁻¹, moving the atoms mostly along b, with 80% of its kinetic energy on Lu and 11% on O (11% on O2); and the lowest mode of the waves that double the cell, at q = (0, 1/2, 0), is 67 cm⁻¹, moving the atoms mostly along c, with 69% of its kinetic energy on Lu, 18% on Ga and 13% on O. A mode can be low because its atoms are heavy, so these shares needn't show which atom is held most loosely.", "At 600 K its phonons are strongly damped. Heat then also shifts their frequencies, which is left out, and can change the value by a third or more.", "A separate calculation of its harmonic spectrum, by frozen waves, found no imaginary mode at its own wavevectors."]}, "run_times": {"this_property": ["Drawing of randomly displaced supercells: 2 s on 4 vCPUs (AMD EPYC).", "r²SCAN single point, 70 runs: from 8 s (60 atoms, 2×2×2 k-mesh) to 23 s (100 atoms, 2×2×2 k-mesh) on 16 vCPUs (AMD EPYC), summing to 17 min.", "r²SCAN single point, 4 runs (60 atoms, 6 k-points): 20 to 23 s each on 4 vCPUs (AMD EPYC), summing to 87 s.", "r²SCAN DFPT permittivity and Born charges with their ground state (20 atoms, 54 k-points, further k-points of its own for the field's response): 21 s on 16 vCPUs (AMD EPYC).", "phono3py and FourPhonon, phonon Boltzmann transport with three-phonon scattering and randomly sampled four-phonon processes, after a fit of force constants to given forces (20 atoms, 315 three-phonon q-points): 4.0 min on 16 vCPUs (AMD EPYC).", "Together these used 5.7 vCPU-hours."]}}